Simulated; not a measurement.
{"formula": "La3Sn", "space_group": "Pm-3m", "property": "phonon-limited electrical resistivity", "method": {"name": "An attempt at harmonic phonons and their coupling to each spin's electrons by linear response in PBEsol, without spin–orbit coupling", "program": "dft", "known_error": "It leaves out magnons and disorder of the spins, and in our tests it gave 0.24 to 0.79 times the measured resistivities of seven magnets that are ordered at 300 K, and Fe's current a polarisation of 21%, against 77% measured in a film (arXiv:2412.20531)."}, "notes": ["It's in PBEsol since we don't run r²SCAN's linear response on magnets."], "caution": "The crystal's structure or ground state is in some doubt; see the notes after the results.", "structure": {"cell": {"a": 5.047}, "sites": [["La", "3c", 0, 0.5, 0.5], ["Sn", "1a", 0, 0, 0]], "relaxed_in": "r²SCAN", "starting_structure": "a calculated one from the Materials Project"}, "values": {"resistivity_300K_microohm_cm": null}, "ground_state": {"method": "r²SCAN", "program": "dft", "energy_above_hull_meV_per_atom": 0, "magnetic_order": "ferromagnetic", "kind_of_order_is_decided_in_this_method": false}, "notes_on_the_results": {"notes": ["No value is given. PBEsol loses its moments, so the response would be of another state than the ground state's. Either state may be the real one.", "The remaining notes are on the crystal's structure and ground state.", "Learned potentials relaxed some other structures of this formula and put them higher, and DFT didn't calculate them, so one may still be lower.", "The magnetic order is undecided, since the lowest states are too close to rank with confidence. DFT often gives a metal weak moments that the real one lacks, so this one's may not be real."]}, "run_times": {"this_property": ["PBEsol single point (4 atoms, 5×5×5 k-mesh, spin-polarised): 6 s on 4 vCPUs (AMD EPYC).", "PBEsol relaxation, 2 runs (4 atoms, 4 steps): 13 s (500 k-points, spin-polarised) and 13 s (2,048 k-points) on 4 vCPUs (AMD EPYC).", "PBEsol relaxation (4 atoms, 2,048 k-points, spin-polarised, 2 steps): 12 s on 16 vCPUs (AMD EPYC).", "Together these used 5.3 vCPU-minutes."]}}